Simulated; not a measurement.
{"series": "CH2NC(CH3)NC* → CHNC(CH3)NC* + H*, on the clean faces of conductors", "what_changes": "the face", "about": "These values are gathered from the members' own records, and the series may have further members that aren't given here. A pair of members is compared in the methods that have both. The methods disagree on it if two put it in opposite orders, each by more than any stated margin, and it's otherwise too close to tell if one is within that margin. Signs are counted likewise. A percentage is null where the mean size is within the margin. Agreement between methods doesn't show that they're right.", "quantities": [{"quantity": "the reaction's energy, in eV", "methods_and_checks": ["Plane-wave PAW DFT. rev-vdW-DF2 made the structures and vibrations, from starts that learned potentials proposed, and r²SCAN+rVV10, optB88-vdW and RPBE are single points on those structures. optB88-vdW is close kin to rev-vdW-DF2, so their agreement shows little, and RPBE has no dispersion, so it binds large fragments too weakly. A star marks what is adsorbed. Each fragment is alone in its cell on a clean face, where a film that grows is crowded and rough. Energies are electronic, with no zero-point energy unless they say so. Against 9 binding energies of H, O and small molecules on Ru, Rh and Ir, derived from measurements, the mean absolute error was 0.33 eV (29% of the mean size) in rev-vdW-DF2, 0.49 (43%) in r²SCAN+rVV10, 0.33 (29%) in optB88-vdW and 0.29 (25%) in RPBE. In rev-vdW-DF2, all of them were too strong. RPBE's error is mostly that of NH₃ and two alkanes, which it binds too weakly or not at all. In rev-vdW-DF2, 7 differences between them of over 0.2 eV (0.61 on average) were 25% off, and 100% had the right sign. So rev-vdW-DF2 missed our pass mark (0.2 eV and 25%, with differences under 50% off and 85% right in sign). Trends between faces are barely tested. No measured case had a halogen, a precursor or a large ligand, or was on Mo or a compound."], "members": [{"member": "Co(0001)", "rev-vdW-DF2": -0.24, "r²SCAN+rVV10": 0.02, "optB88-vdW": -0.21, "RPBE": -0.25}, {"member": "CoSi(100)", "rev-vdW-DF2": 0.38, "r²SCAN+rVV10": 0.35, "optB88-vdW": 0.43, "RPBE": 0.54}, {"member": "Ir(111)", "rev-vdW-DF2": -0.16, "r²SCAN+rVV10": -0.2, "optB88-vdW": -0.1, "RPBE": -0.11}, {"member": "Ni(111)", "rev-vdW-DF2": -0.18, "r²SCAN+rVV10": -0.24, "optB88-vdW": -0.07, "RPBE": -0.06}, {"member": "Rh(111)", "rev-vdW-DF2": -0.3, "r²SCAN+rVV10": -0.35, "optB88-vdW": -0.19, "RPBE": -0.19}, {"member": "Ru(0001)", "rev-vdW-DF2": -0.36, "r²SCAN+rVV10": -0.37, "optB88-vdW": -0.26, "RPBE": -0.25}, {"member": "Ru(10-15)", "rev-vdW-DF2": -0.2, "r²SCAN+rVV10": -0.29, "optB88-vdW": -0.07, "RPBE": 0.03}], "agreement": {"margin": 0.05, "all methods but RPBE": {"on_each_member's_sign": {"agree": 6, "disagree": 0, "too_close_to_tell": 1}, "on_each_pair's_order": {"agree": 12, "disagree": 3, "too_close_to_tell": 6}}, "all methods": {"on_each_member's_sign": {"agree": 5, "disagree": 0, "too_close_to_tell": 2}, "on_each_pair's_order": {"agree": 12, "disagree": 5, "too_close_to_tell": 4}}, "r²SCAN+rVV10 against rev-vdW-DF2": {"on_each_member's_sign": {"agree": 6, "disagree": 0, "too_close_to_tell": 1}, "on_each_pair's_order": {"agree": 14, "disagree": 2, "too_close_to_tell": 5}, "mean_difference": -0.00286, "mean_absolute_difference_as_percent_of_the_mean_size": 29.7, "mean_absolute_difference_in_changes_between_members_as_percent_of_their_mean_size": 45.7}, "optB88-vdW against rev-vdW-DF2": {"on_each_member's_sign": {"agree": 7, "disagree": 0}, "on_each_pair's_order": {"agree": 15, "disagree": 0, "too_close_to_tell": 6}, "mean_difference": 0.0843, "mean_absolute_difference_as_percent_of_the_mean_size": 32.4, "mean_absolute_difference_in_changes_between_members_as_percent_of_their_mean_size": 18.4}, "RPBE against rev-vdW-DF2": {"on_each_member's_sign": {"agree": 6, "disagree": 0, "too_close_to_tell": 1}, "on_each_pair's_order": {"agree": 15, "disagree": 1, "too_close_to_tell": 5}, "mean_difference": 0.11, "mean_absolute_difference_as_percent_of_the_mean_size": 43.4, "mean_absolute_difference_in_changes_between_members_as_percent_of_their_mean_size": 37.1}}}, {"quantity": "the barrier, as the rise from the reactants to the highest of them, the top and the products, in eV", "methods_and_checks": ["Plane-wave PAW DFT. rev-vdW-DF2 made the structures and vibrations, from starts that learned potentials proposed, and r²SCAN+rVV10, optB88-vdW and RPBE are single points on those structures. optB88-vdW is close kin to rev-vdW-DF2, so their agreement shows little, and RPBE has no dispersion, so it binds large fragments too weakly. A star marks what is adsorbed. Each fragment is alone in its cell on a clean face, where a film that grows is crowded and rough. Energies are electronic, with no zero-point energy unless they say so. Against 15 barriers of small molecules on Ru, Rh, Ir and NiAl, derived from measurements (three are those of functionals that match molecular beams, one of them RPBE), the mean absolute error was 0.41 eV (46% of the mean size) in rev-vdW-DF2, 0.50 (55%) in r²SCAN+rVV10, 0.35 (39%) in optB88-vdW and 0.16 (18%) in RPBE. On average rev-vdW-DF2 put the 7 from the gas 0.56 eV (77%) too low, the 5 splittings on the surface 0.29 eV (31%) too low and the 3 recombinations 0.28 eV (22%) too high. In rev-vdW-DF2, 29 differences between them of over 0.2 eV (0.87 on average) were 58% off, and 86% had the right sign. So rev-vdW-DF2 missed our pass mark (0.2 eV and 25%, with differences under 50% off and 85% right in sign). RPBE met it. Trends between faces are barely tested. No measured case had a halogen, a precursor or a large ligand, or was on Mo or a silicide."], "members": [{"member": "Co(0001)", "note": "The top changes the cell's moment by -3.0 μB in rev-vdW-DF2, but by -0.8 in r²SCAN+rVV10, so their magnetic states may differ.", "rev-vdW-DF2": 0.38, "r²SCAN+rVV10": 0.54, "optB88-vdW": 0.42, "RPBE": 0.46}, {"member": "CoSi(100)", "rev-vdW-DF2": 0.8, "r²SCAN+rVV10": 0.82, "optB88-vdW": 0.82, "RPBE": 0.96}, {"member": "Ir(111)", "rev-vdW-DF2": 0.48, "r²SCAN+rVV10": 0.44, "optB88-vdW": 0.58, "RPBE": 0.56}, {"member": "Ni(111)", "rev-vdW-DF2": 0.5, "r²SCAN+rVV10": 0.44, "optB88-vdW": 0.62, "RPBE": 0.67}, {"member": "Rh(111)", "rev-vdW-DF2": 0.37, "r²SCAN+rVV10": 0.35, "optB88-vdW": 0.47, "RPBE": 0.47}, {"member": "Ru(0001)", "rev-vdW-DF2": 0.27, "r²SCAN+rVV10": 0.27, "optB88-vdW": 0.36, "RPBE": 0.36}, {"member": "Ru(10-15)", "rev-vdW-DF2": 0.61, "r²SCAN+rVV10": 0.62, "optB88-vdW": 0.7, "RPBE": 0.5}], "agreement": {"margin": 0.05, "all methods but RPBE": {"on_each_member's_sign": {"agree": 7, "disagree": 0}, "on_each_pair's_order": {"agree": 17, "disagree": 2, "too_close_to_tell": 2}}, "all methods": {"on_each_member's_sign": {"agree": 7, "disagree": 0}, "on_each_pair's_order": {"agree": 13, "disagree": 4, "too_close_to_tell": 4}}, "r²SCAN+rVV10 against rev-vdW-DF2": {"on_each_member's_sign": {"agree": 7, "disagree": 0}, "on_each_pair's_order": {"agree": 17, "disagree": 2, "too_close_to_tell": 2}, "mean_difference": 0.01, "mean_absolute_difference_as_percent_of_the_mean_size": 9.1, "mean_absolute_difference_in_changes_between_members_as_percent_of_their_mean_size": 37.0}, "optB88-vdW against rev-vdW-DF2": {"on_each_member's_sign": {"agree": 7, "disagree": 0}, "on_each_pair's_order": {"agree": 19, "disagree": 0, "too_close_to_tell": 2}, "mean_difference": 0.08, "mean_absolute_difference_as_percent_of_the_mean_size": 16.4, "mean_absolute_difference_in_changes_between_members_as_percent_of_their_mean_size": 19.6}, "RPBE against rev-vdW-DF2": {"on_each_member's_sign": {"agree": 7, "disagree": 0}, "on_each_pair's_order": {"agree": 15, "disagree": 2, "too_close_to_tell": 4}, "mean_difference": 0.0814, "mean_absolute_difference_as_percent_of_the_mean_size": 23.2, "mean_absolute_difference_in_changes_between_members_as_percent_of_their_mean_size": 46.6}}}]}